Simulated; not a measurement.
{"formula": "CuI", "space_group": "P-3m1", "property": "Seebeck coefficient against doping and temperature", "of": {"carriers": "electrons"}, "method": {"name": "Boltzmann equation at a constant relaxation time, on HSE06's bands with spin–orbit coupling, as our own script fitted them to its levels and r²SCAN's", "program": "The DFT code and BoltzTraP2 26.3.1", "known_error": "In our only tests with gaps over 1 eV in r²SCAN, on three oxides and TiCoSb, whose gaps reach 2.2 eV, it fell short of all 14 measured coefficients, typically by a third."}, "notes": ["BoltzTraP2 interpolated the bands from 97 k-points that symmetry leaves distinct, and misses further points near the edges by about 1 meV.", "Each mass is that of one parabolic band with as many electrons and the same conductivity or Seebeck coefficient.", "The values without an axis are for grains of all orientations side by side.", "While one sign of carrier conducts, the coefficient depends on how the relaxation time changes with energy, and not on its length. The second set of values has scattering in proportion to the density of states, which in doped crystals missed measurements by more, nearly always falling short, and sometimes had the wrong sign.", "Doping only moves the Fermi level in the static crystal's bands, which is crude at 10²¹ per cm³. Phonon drag and polarons are left out, and whether the crystal can be so doped or so heated isn't calculated.", "The remaining notes are on the crystal's structure and ground state.", "r²SCAN binds monovalent Cu in halides too weakly against divalent Cu and the metal, by 0.3 to 0.5 eV for each Cu atom in our tests against measurement. So it makes the real CuCl, CuBr and CuI unstable, and halides with less Cu too stable.", "r²SCAN+rVV10 puts Cu's and Ag's filled d levels too high, so such a compound's gap is typically 1 to 2 eV too narrow, and can close.", "With spin–orbit coupling a gap in r²SCAN+rVV10 is usually too narrow, so it needn't be nearer the real one than the gap without."], "caution": "Some of these results are doubtful; see the notes after them.", "values": {"net_doping_per_cm3": [1e+18, 1e+19, 1e+20, 1e+21], "seebeck_coefficient_microvolt_per_K": {"300 K": [-315, -138, -38, null], "600 K": [-406, -216, -75, null], "900 K": [-465, -272, -118, null]}, "seebeck_coefficient_with_scattering_by_density_of_states_microvolt_per_K": {"300 K": [-264, -98, -17, null], "600 K": [-353, -167, -36, null], "900 K": [-405, -212, -55, null]}, "seebeck_coefficient_by_axis_microvolt_per_K": {"a": {"300 K": [-314, -136, -36, null], "600 K": [-404, -214, -72, null], "900 K": [-462, -269, -115, null]}, "c": {"300 K": [-316, -139, -39, null], "600 K": [-409, -219, -78, null], "900 K": [-469, -276, -121, null]}}, "conductivity_over_relaxation_time_1e18_per_ohm_m_s": {"300 K": [0.11, 1.1, 9.4, null], "600 K": [0.11, 1.1, 9.2, null], "900 K": [0.1, 0.99, 8.8, null]}, "conductivity_over_relaxation_time_by_axis_1e18_per_ohm_m_s": {"a": {"300 K": [0.093, 0.9, 7.4, null], "600 K": [0.087, 0.85, 7.2, null], "900 K": [0.081, 0.8, 6.9, null]}, "c": {"300 K": [0.15, 1.5, 13, null], "600 K": [0.15, 1.4, 13, null], "900 K": [0.14, 1.4, 13, null]}}, "fermi_level_above_the_conduction_band_bottom_eV": {"300 K": [-0.03, 0.06, 0.28, null], "600 K": [-0.11, 0.02, 0.27, null], "900 K": [-0.22, -0.03, 0.25, null]}, "conductivity_mass_in_electron_masses": {"300 K": [0.25, 0.26, 0.3, null], "600 K": [0.26, 0.27, 0.31, null], "900 K": [0.28, 0.28, 0.32, null]}, "seebeck_mass_in_electron_masses": {"300 K": [0.25, 0.25, 0.27, null], "600 K": [0.25, 0.26, 0.28, null], "900 K": [0.27, 0.27, 0.32, null]}, "highest_power_factor_over_relaxation_time_1e10_W_per_m_K2_s": {"300 K": 2.1, "600 K": 9.1, "900 K": 26}, "doping_at_that_power_factor_per_cm3": {"300 K": 1e+19, "600 K": 3e+20, "900 K": 4e+20}, "seebeck_coefficient_at_that_power_factor_microvolt_per_K": {"300 K": -133, "600 K": -62, "900 K": -100}, "with_a_coefficient_of_at_least_100_microvolt_per_K": {"highest_power_factor_over_relaxation_time_1e10_W_per_m_K2_s": {"600 K": 5.8}, "doping_at_that_power_factor_per_cm3": {"600 K": 3e+19}, "seebeck_coefficient_at_that_power_factor_microvolt_per_K": {"600 K": -132}}, "gap_of_these_bands_eV": 2.64}, "structure": {"cell": {"a": 4.095, "c": 7.211}, "sites": [["Cu", "2d", "1/3", "2/3", 0.0927], ["I", "2d", "1/3", "2/3", 0.7356]], "relaxed_in": "r²SCAN+rVV10", "starting_structure": "a calculated one from the Open Quantum Materials Database"}, "ground_state": {"method": "r²SCAN+rVV10", "program": "dft", "energy_above_hull_meV_per_atom": 13, "magnetic_order": "none"}, "notes_on_the_results": {"notes": ["The bands are r²SCAN's, corrected by a fit to HSE06's own levels at 43 k-points. Near the edges the fit misses a point that is left out of it by about 2 meV, on average.", "The bands have a gap of 2.64 eV, against a gap of 1.91 eV in r²SCAN with spin–orbit coupling.", "Within 0.3 eV of their bottom, the conduction bands have minima at Γ (one valley).", "A null Seebeck coefficient at one doping is where the Fermi level would lie over 0.5 eV beyond the gap, which wasn't calculated.", "The highest power factor is sought among the dopings of 10¹⁷ to 10²¹ per cm³ that give the coefficient the carriers' own sign, and leave the Fermi level within 0.5 eV of the gap. At 600 and 900 K it is still rising at one of those limits. At 600 K its coefficient is under 100 μV/K in size, so the carriers' own conduction of heat would leave a poor thermoelectric."]}, "run_times": {"this_property": ["r²SCAN single point, 2 runs (4 atoms): 6 s (144 k-points) and 7 s (405 k-points) on 4 vCPUs (AMD EPYC).", "r²SCAN single point with band energies, 2 runs (4 atoms, 144 k-points): 5 s (bands at 3 k-points) and 7 s (bands at 69 k-points) on 4 vCPUs (AMD EPYC).", "r²SCAN+SOC single point with band energies, 5 runs (4 atoms, 144 k-points): from 11 s (bands at 5 k-points) to 36 s (bands at 50 k-points) on 4 vCPUs (Intel Xeon), summing to 2.0 min.", "Gaussian-process model of a hybrid's correction to the bands, 3 runs: 1 s each on 4 vCPUs (AMD EPYC), summing to 3 s.", "HSE06+SOC single point with band energies, 2 runs (4 atoms, 75 k-points, light settings): 69 s (bands at 18 k-points) and 72 s (bands at 13 k-points) on 16 vCPUs (Intel Xeon).", "BoltzTraP2, band interpolation and Boltzmann transport (4 atoms, 6 bands, 97 irreducible k-points): 6 s on 4 vCPUs (AMD EPYC).", "BoltzTraP2, band interpolation and search for valleys (4 atoms, 6 bands, 97 irreducible k-points): 3 s on 4 vCPUs (AMD EPYC).", "Together these used 48 vCPU-minutes."]}}